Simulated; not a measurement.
{"formula": "YMgRh4In2", "space_group": "P4/mmm", "property": "phonon spectrum", "method": {"name": "harmonic phonons by finite displacements in r²SCAN", "program": "The DFT code for the forces and phonopy 4.13 for the interpolation, with our own scripts for the force constants and sums", "known_error": "In our tests on crystals that r²SCAN makes metals without moments, the entropy at 298 K was typically 2% from the measured one and at worst 13% too low (13 crystals), the highest optical frequency at Γ, without any longitudinal shift, typically 4% and at worst 14% (14), and the zone's boundary wasn't tested."}, "notes": ["The force constants are from frozen waves at 8 distinct wavevectors, on a superlattice that is at least 12 Å across.", "The electrons are smeared by 0.15 eV, which weakens any anomaly that comes from the Fermi surface.", "The sums over the modes are given whether or not the crystal survives to each temperature, and leave out anharmonicity, thermal expansion and the electrons' part.", "The k-points can move a metal's low modes far: in our tests a denser mesh raised one by half in one metal, and made a large imaginary one real in another.", "An instability that the Fermi surface causes between the calculated wavevectors could be missed, as could a weak one to a uniform strain.", "The Debye temperature is that of a Debye spectrum with the same mean frequency, and can lie far from the usual one, which rests on the sound waves.", "The dispersion's lines are in the reciprocal axes of the conventional cell, and run from Γ up to the wave that doubles the primitive cell. A point with * is interpolated, which is least sure for the lowest branches, and can make a real mode imaginary."], "values": {"has_imaginary_modes": false, "highest_frequency_cm-1": 279, "optical_frequencies_at_gamma_cm-1": [98, 98, 120, 123, 123, 136, 136, 151, 157, 157, 160, 160, 176, 178, 178, 207, 207, 220, 267, 275, 275], "frequencies_at_zone_boundary_cm-1": {"X": [71, 80, 92, 92, 97, 122, 123, 125, 134, 137, 150, 154, 156, 158, 164, 169, 169, 180, 201, 202, 218, 260, 271, 271], "Z": [72, 72, 72, 72, 107, 112, 114, 114, 135, 135, 139, 144, 155, 155, 159, 180, 190, 190, 203, 203, 219, 265, 274, 274], "M": [78, 95, 95, 108, 114, 114, 119, 131, 131, 136, 137, 141, 142, 142, 160, 166, 166, 169, 222, 222, 225, 261, 279, 279], "A": [90, 108, 112, 112, 113, 116, 116, 120, 120, 121, 124, 131, 145, 155, 160, 167, 167, 201, 206, 216, 216, 259, 276, 276], "R": [92, 93, 100, 101, 104, 105, 115, 118, 130, 131, 145, 151, 153, 161, 164, 183, 191, 192, 192, 192, 197, 257, 270, 270]}, "dispersion_cm-1": {"(ζ, 0, 0)": {"ζ = 0": [0, 0, 0, 98, 98, 120, 123, 123, 137, 137, 151, 157, 157, 160, 160, 176, 178, 178, 207, 207, 220, 267, 275, 275], "ζ = 1/8*": [24, 26, 46, 97, 103, 117, 123, 126, 130, 138, 149, 151, 155, 159, 162, 177, 177, 182, 207, 207, 219, 265, 274, 275], "ζ = 1/4*": [45, 52, 88, 94, 107, 111, 123, 128, 129, 140, 143, 144, 148, 157, 168, 174, 177, 188, 204, 205, 218, 263, 273, 273], "ζ = 3/8*": [61, 74, 87, 101, 104, 118, 124, 126, 129, 139, 145, 148, 150, 155, 169, 170, 172, 187, 201, 203, 218, 261, 272, 272], "ζ = 1/2": [71, 80, 92, 92, 97, 122, 123, 125, 134, 137, 150, 154, 156, 158, 164, 169, 169, 180, 201, 202, 218, 260, 271, 271]}, "(ζ, ζ, 0)": {"ζ = 0": [0, 0, 0, 98, 98, 120, 123, 123, 137, 137, 151, 157, 157, 160, 160, 176, 178, 178, 207, 207, 220, 267, 275, 275], "ζ = 1/8*": [38, 38, 62, 100, 104, 115, 124, 127, 129, 135, 147, 148, 150, 159, 165, 178, 178, 182, 206, 207, 219, 264, 274, 274], "ζ = 1/4": [73, 73, 103, 104, 108, 110, 123, 127, 131, 132, 133, 135, 141, 155, 158, 172, 182, 189, 209, 210, 219, 261, 275, 275], "ζ = 3/8*": [85, 99, 99, 102, 107, 117, 117, 126, 130, 136, 137, 137, 138, 148, 157, 159, 173, 185, 217, 218, 223, 261, 277, 278], "ζ = 1/2": [78, 95, 95, 108, 114, 114, 119, 131, 131, 136, 137, 141, 142, 142, 160, 166, 166, 169, 222, 222, 225, 261, 279, 279]}, "(0, 0, ζ)": {"ζ = 0": [0, 0, 0, 98, 98, 120, 123, 123, 137, 137, 151, 157, 157, 160, 160, 176, 178, 178, 207, 207, 220, 267, 275, 275], "ζ = 1/8*": [19, 19, 32, 99, 99, 117, 117, 122, 139, 139, 149, 155, 157, 157, 158, 176, 180, 180, 207, 207, 219, 267, 275, 275], "ζ = 1/4*": [37, 37, 62, 99, 99, 110, 110, 125, 141, 141, 147, 148, 154, 154, 158, 178, 185, 185, 206, 206, 219, 266, 275, 275], "ζ = 3/8*": [55, 55, 88, 88, 88, 111, 111, 124, 137, 137, 140, 145, 155, 155, 159, 179, 189, 189, 204, 204, 219, 265, 274, 274], "ζ = 1/2": [72, 72, 72, 72, 107, 112, 114, 114, 135, 135, 139, 144, 155, 155, 159, 180, 190, 190, 203, 203, 219, 265, 274, 274]}}, "density_of_states": {"bin_width_cm-1": 20, "percent_of_modes": [0, 0, 1, 3, 10, 12, 17, 17, 8, 7, 11, 0, 2, 11]}, "mean_frequency_cm-1": 158, "mean_frequency_by_element_cm-1": {"Y": 173, "Mg": 256, "Rh": 138, "In": 142}, "debye_temperature_of_the_mean_frequency_K": 303, "widest_gap_cm-1": 32, "branch_groups": [{"branches": 21, "range_cm-1": [0, 225], "kinetic_energy_percent": {"Rh": 56, "In": 28, "Y": 14}}, {"branches": 3, "range_cm-1": [257, 279], "kinetic_energy_percent": {"Mg": 90}}], "zero_point_energy_meV_per_atom": 29.4, "vibrational_free_energy_meV_per_atom": {"50 K": 29, "100 K": 25, "200 K": 6, "298 K": -24, "600 K": -160, "1000 K": -400}, "vibrational_entropy_J_per_K_mol_atoms": {"50 K": 3.0, "100 K": 11.2, "200 K": 24.9, "298 K": 34.1, "600 K": 51.1, "1000 K": 63.7}, "isochoric_heat_capacity_J_per_K_mol_atoms": {"50 K": 7.2, "100 K": 16.5, "200 K": 22.2, "298 K": 23.6, "600 K": 24.6, "1000 K": 24.8}, "isochoric_specific_heat_at_298_K_J_per_g_K": 0.251, "mean_on_site_force_constant_N_per_m": {"Y": 169, "Mg": 96, "Rh": 124, "In": 150}, "rms_displacement_along_one_axis_at_298_K_Å": {"Y": 0.066, "Mg": 0.083, "Rh": 0.073, "In": 0.07}, "rms_displacement_along_one_axis_at_0_K_Å": {"Y": 0.035, "Mg": 0.054, "Rh": 0.036, "In": 0.034}, "rms_displacement_by_axis_at_298_K_Å": {"Y": {"c": 0.065, "perpendicular to c": 0.067}, "Mg": {"c": 0.086, "perpendicular to c": 0.082}, "Rh": {"c": 0.072, "perpendicular to c": 0.073}, "In": {"c": 0.071, "perpendicular to c": 0.069}}}, "structure": {"cell": {"a": 4.551, "c": 6.475}, "sites": [["Y", "1a", 0, 0, 0], ["Mg", "1d", 0.5, 0.5, 0.5], ["Rh", "4i", 0, 0.5, 0.2624], ["In", "1b", 0, 0, 0.5], ["In", "1c", 0.5, 0.5, 0]], "relaxed_in": "r²SCAN", "starting_structure": "a calculated one from the Open Quantum Materials Database"}, "ground_state": {"method": "r²SCAN", "program": "dft", "energy_above_hull_meV_per_atom": 0, "magnetic_order": "none"}, "notes_on_the_results": {"notes": ["The zone's boundary is listed only where a wave doubles the cell. The softest mode there has 54% of its kinetic energy on Rh, 35% on In and 11% on Y, and moves the atoms mostly perpendicular to c."]}, "run_times": {"this_property": ["r²SCAN single point (8 atoms, 768 k-points): 33 s on 4 vCPUs (Intel Xeon).", "r²SCAN single point, 34 runs: from 24 s (8 atoms, 768 k-points) to 11 min (32 atoms, 192 k-points) on 16 vCPUs (Intel Xeon), summing to 81 min.", "phonopy, phonon spectrum and thermal properties from given force constants (8 atoms): 1 s on 4 vCPUs (AMD EPYC).", "phonopy, phonon density of states from given force constants (8 atoms): 1 s on 4 vCPUs (AMD EPYC).", "phonopy, phonon dispersion from given force constants (8 atoms): 1 s on 4 vCPUs (AMD EPYC).", "Together these used 22 vCPU-hours."]}}